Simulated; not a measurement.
{"formula": "MgGa", "space_group": "C2/m", "property": "plasma frequency and Fermi velocity", "method": {"name": "r²SCAN", "program": "The DFT code and BoltzTraP2 26.3.1", "known_error": "In our tests on 28 metals, its plasma frequencies missed the measured ones by 13% in the median and were mostly too high, most of all in the magnets Fe and FeSn, at 1.7 and 2.6 times the measured."}, "notes": ["BoltzTraP2 interpolated the bands from 8184 irreducible k-points. The sums over the Fermi surface are at 300 K, without spin–orbit coupling. The plasma frequency is Drude's, unscreened. All electrons are taken to have one mean free path λ, which isn't calculated. Correlations that make electrons heavier are left out."], "caution": "The crystal's structure or ground state is in some doubt; see the notes after the results.", "structure": {"cell": {"a": 19.797, "b": 3.082, "c": 4.931, "beta": 93.71}, "sites": [["Mg", "4i", 0.07, 0, 0.3544], ["Mg", "4i", 0.1786, 0, 0.8844], ["Ga", "4i", 0.3036, 0, 0.6184], ["Ga", "4i", 0.4482, 0, 0.1566]], "relaxed_in": "r²SCAN", "starting_structure": "a calculated one from the Alexandria database"}, "values": {"plasma_frequency_eV": 7.58, "rms_fermi_velocity_1e5_m_per_s": 11.3, "resistivity_times_mean_free_path_1e-16_ohm_m2": 10.3, "lowest_plasma_frequency_eV": 6.8, "highest_plasma_frequency_eV": 8.36, "resistivity_times_mean_free_path_along_best_axis_1e-16_ohm_m2": 8.88, "resistivity_times_mean_free_path_along_worst_axis_1e-16_ohm_m2": 11.9}, "ground_state": {"method": "r²SCAN", "program": "dft", "energy_above_hull_meV_per_atom": 53, "magnetic_order": "none"}, "notes_on_the_results": {"notes": ["The plasma frequency is 8.36 eV along b, 7.50 at 13° from the normal to the bc plane and 6.80 at 13° from c, with a root mean square of 7.58. On their own k-mesh, these sums have 0.32 states per eV and atom at the Fermi level.", "The resistivity times λ is 8.88 × 10⁻¹⁶ Ω m² along b, 10.5 at 11° from [101] and 11.9 at 21° from c, with a harmonic mean of 10.3.", "The remaining notes are on the crystal's structure and ground state.", "The crystal lies 53 meV per atom above another structure of this formula, one built by analogy with a form of CaGa, in space group Cmcm.", "Another structure of this formula, one from the Materials Project in space group I4_1/a, lies 45 meV per atom below the crystal."]}, "run_times": {"this_property": ["r²SCAN single point with band energies, 12 runs (8 atoms, 320 k-points): from 6 s (bands at 146 k-points) to 57 s (bands at 2,728 k-points) on 16 vCPUs, summing to 5.0 min.", "BoltzTraP2, band interpolation and Boltzmann transport, 4 runs (8 atoms): from 11 s (5 bands, 146 irreducible k-points) to 62 s (5 bands, 2,921 irreducible k-points) on 4 vCPUs (AMD EPYC), summing to 1.8 min.", "BoltzTraP2, band interpolation and Boltzmann transport (8 atoms, 6 bands, 8,184 irreducible k-points): 3.1 min on 32 vCPUs (AMD EPYC).", "Together these used 3.1 vCPU-hours."]}}